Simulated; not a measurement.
{"formula": "Bi12GeO20", "space_group": "I23", "property": "the elastic constants, and the bulk, shear and Young's moduli", "method": {"name": "small strains, starting from the crystal as relaxed in revTPSS", "program": "VASP 6.6.1", "run_in": "revTPSS", "as_run": ["VASP strained the relaxed crystal, in revTPSS."], "in_general": "The cell is strained slightly along each independent direction, its atoms are relaxed, and the elastic constants are read from the stresses, in the ground state's own method and magnetic order. The moduli are Hill's means for a dense polycrystal at 0 K. They say how a perfect crystal gives at first, and nothing of when it yields or breaks. Our DFT code, VASP or ABINIT gives the forces and stresses, and our own scripts fit the constants to them. Outside our DFT code they also relax the atoms, and they correct VASP's stress for its cutoff."}, "notes": ["VASP strained the relaxed crystal, in revTPSS."], "values": {"bulk_modulus_in_GPa": 59, "shear_modulus_in_GPa": 34, "Young's_modulus_in_GPa": 85}, "structure": {"cell": {"a": 10.148}, "sites": [["Bi", "24f", 0.0151, 0.1757, 0.6805], ["Ge", "2a", 0, 0, 0], ["O", "8c", 0.102, 0.102, 0.102], ["O", "8c", 0.3029, 0.3029, 0.3029], ["O", "24f", 0.0109, 0.3675, 0.2453]], "relaxed_in": "revTPSS", "starting_structure": "a measured one from the Crystallography Open Database"}, "notes_on_the_results": {"notes": ["Elastic constants in GPa (atoms relaxed under strains of about 1%): C₁₁ = 124, C₁₂ = 27.3, C₄₄ = 26.5.", "A polycrystal, by Hill's mean: bulk modulus 59.4 GPa, shear modulus 33.8 GPa, Young's modulus 85.1 GPa, Poisson's ratio 0.26."]}, "run_times": {"this_calculation": ["The learned potential PET-OMat, finite-difference Hessian to precondition DFT's relaxation, 3 runs (33 atoms): 13 to 21 s each on 4 vCPUs (AMD EPYC), summing to 54 s.", "VASP, revTPSS relaxation in a fixed cell for the elastic constants, 3 runs (33 atoms, 32 k-points): from 9.0 min (2 steps) to 59 min (8 steps) on 16 vCPUs (AMD EPYC), summing to 97 min.", "Together these used 26 vCPU-hours."]}}